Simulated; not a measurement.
{"formula": "EuTmCuS3", "space_group": "Cmcm", "property": "band gap and magnetic moments under pressure", "method": {"name": "r²SCAN, from cells of slightly less and more volume with the shape and atoms relaxed, at 0 K", "program": "our DFT code", "known_error": "In our tests of r²SCAN on nine mostly stiff crystals without moments, the gap's dE/d ln V was on average 1.0 eV from the measured one and its dE/dP 7 meV per GPa, though a soft crystal's error per GPa can be many times that, and those tests say nothing of a magnet's slopes; none of those tests used our PAW files with 4f in the core."}, "notes": ["With 4f held in the core, the band edges are those of the other electrons, and the real crystal may have a 4f level between them.", "The remaining notes are on the crystal's structure and ground state.", "Tm is calculated as trivalent, with its 4f electrons held in the core, so their moment and levels are left out. Its PAW file is pslibrary's, regenerated with an added f projector that was set by agreement with VASP.", "r²SCAN can make the volume of a compound of divalent Eu 5% too small. Tm's empty 4f level may really lie below the conduction band, and narrow the gap.", "r²SCAN puts europium's filled 4f states too high, so the real gap may be much wider than r²SCAN's.", "r²SCAN can choose the wrong magnetic order, or give one to a crystal that really has none."], "caution": "Some of these results are doubtful; see the notes after them.", "values": {"gap_slope_with_pressure_meV_per_GPa": -36.1, "gap_slope_with_log_volume_eV": 2.28, "least_direct_gap_slope_with_log_volume_eV": 0.58, "log_moment_slope_with_log_volume": 0.02, "hydrostatic_bulk_modulus_GPa": 63.0}, "structure": {"cell": {"a": 3.875, "b": 12.784, "c": 10.035}, "sites": [["Eu", "4c", 0, 0.2502, 0.25], ["Tm", "4a", 0, 0, 0], ["Cu", "4c", 0, 0.5265, 0.25], ["S", "4c", 0, 0.9222, 0.25], ["S", "8f", 0, 0.3627, 0.568]], "relaxed_in": "r²SCAN", "starting_structure": "a calculated one from the Materials Project"}, "ground_state": {"method": "r²SCAN", "program": "our DFT code", "energy_above_hull_meV_per_atom": 0, "band_gap_eV": 0.2, "magnetic_order_without_the_4f_moments_of_Tm": "ferromagnetic", "kind_of_order_is_decided_in_this_method": false}, "notes_on_the_results": {"notes": ["With 1% less and more volume (steps of 0.01 in ln V), and the shape and atoms relaxed, in the same magnetic order, the pressure changes by +0.64 and −0.62 GPa, which is a bulk modulus of 63.0 GPa. Each 1% of volume changes a by 0.24%, b by 0.41% and c by 0.35%.", "The r²SCAN gap changes by −22 meV when squeezed and by +23 meV when stretched, so dE/d ln V is 2.28 eV and dE/dP is −36.1 meV per GPa.", "The least direct gap changes by −5 meV when squeezed and by +6 meV when stretched, so its dE/d ln V is 0.58 eV and its dE/dP is −9.2 meV per GPa.", "The integral of the spin density's size, which is 1.19 μB per atom, changes by −0.02% when squeezed and by +0.02% when stretched, so d ln m/d ln V is 0.02. The net moment doesn't change.", "In this method a strain lowers the structure's energy, so it is mechanically unstable, and these results are for it with its symmetry kept.", "A slope of under 1 eV in the volume is within the method's error, so even its sign is unsure.", "The remaining notes are on the crystal's structure and ground state.", "The magnetic order is undecided, since the lowest states are too close to rank with confidence."]}, "run_times": {"this_property": ["Our DFT code, r²SCAN relaxation in a fixed cell, 6 runs (12 atoms, 160 k-points, spin-polarised): from 19 s (1 step) to 49 s (4 steps) on 16 vCPUs (AMD EPYC), summing to 3.0 min.", "Our DFT code, r²SCAN single point with band energies, 3 runs (12 atoms, 160 k-points, spin-polarised): from 39 s (bands at 100 k-points) to 42 s (bands at 119 k-points) on 16 vCPUs (AMD EPYC), summing to 2.0 min.", "Together these used 81 vCPU-minutes."]}}